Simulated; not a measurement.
{"property": "binding energies and charge levels of a defect pair", "host": "α-Al₂O₃", "formula": "Al2O3", "space_group": "R-3c", "defect": "F on a site of O next to Ti on a site of Al", "symbol": "F_O–Ti_Al", "method": "The defects' values and the gaps are calculated by DFT, and not measured. The main ones are the hybrid HSE06's, with PBE0's and r²SCAN's beside them where those were obtained. The program is the DFT code, a plane-wave PAW code, at 420 eV, with one mean-value k-point in each supercell. In every functional the cell is held at r²SCAN's lattice, and the host's sites and the distances between them are r²SCAN's. At each charge r²SCAN relaxed many starts in the small cell (sites, bonds made or broken, spins and random moves), and the best of those in the main cell. HSE06 then relaxed the best few at the charges that might be stable, with further starts where a carrier might settle on one atom. PBE0, whose gap is wider, relaxed HSE06's lowest states again. Charged cells have Kumagai and Oba's correction (Phys. Rev. B 89, 195205), by our own code, with the static permittivity. Band edges are the perfect crystal's in the same functional, a hybrid's from a coarse mesh plus r²SCAN's change to a fine one, and they aren't shifted to the measured gap. As a check of the size, r²SCAN's lowest structures were relaxed again in the large cell. There is no spin–orbit coupling, dispersion term or vibrational energy. Each run's spin is collinear and fixed. Open shells with no net spin were tried only on dangling bonds in a covalent crystal, or where some moments had turned over by themselves. Holes on separate anions were mostly tried only with parallel spins, so their net spin is undecided.", "known_error": "Against 60 measured levels of pairs, most of them in Si and none a deep one in an oxide, this method's HSE06 missed by 0.09 eV on average and by at most 0.42, so close levels or spins may be in the wrong order, and 14 of the 60 came out metastable or at or beyond a band's edge. Against 18 measured binding energies HSE06 missed by 0.21 eV on average and by at most 0.74, nearly always binding too strongly. Other functionals' values weren't checked against measurements. Levels in wide-gap oxides and nitrides are probably less sure, since they move with the share of exact exchange. The large cell moved about 95% of r²SCAN's levels and bindings by 0.09 eV or less, though it tends to move a layered host's further. Searching 61 defects again, with three times the random moves, found a lower state in HSE06 for 5 of them, by 0.2 to 0.5 eV, and at 7 of 183 stable charges.", "definitions": "The two parts are nearest neighbours of their kinds of site, and an interstitial lies beside its partner or on an atom beside it. A binding energy is the separate parts' energy less the pair's, so it's positive where they attract. At a fixed charge the parts share it in the cheapest way that their counted states allow, which may leave a hole (h⁺) or an electron (e⁻) to the crystal. At a given Fermi level each has its own stable charge, and electrons come and go at that level. A neutral defect is the lowest of its neutral state and its charged ones with their carriers given to the crystal, at the band's edge or self-trapped. Each charge has the lowest sites, shape and spin that were found for it, so a level may join states on unlike sites. Levels are thermodynamic. Stable charges, structures and unlabelled values are HSE06's. A level at or just beyond an edge is of a localised state, and may lie inside the real gap, above all where HSE06's is too narrow. Another functional's values are for the same charges, from its own valence band, and may lie outside its own gap. They're left out where no such state was obtained in it, or its lowest isn't counted. A state isn't counted if a carrier has over 30% of its weight spread on the far half of the atoms, so shallow, hydrogen-like levels are missing, and such a donor or acceptor shows as charged across the gap. Nor is one in which the host breaks down at an extreme charge, by joining its anions with more holes than the parts bring or by further atoms leaving their sites, though most that have a milder charge's shape do count, as do most pairs with v_O at +2. Such states weren't searched in full. A state's energy is its cell's less the perfect cell's, with its electrons exchanged at the valence band's top and no reservoir for its atoms. Its nearest atoms are in Å from its middle. An atom's moment is the spin in its share of the cell, which can be a neighbour's dangling bond's. A small v is a vacancy.", "notes_with_values_in_HSE06_unless_they_name_another_method": [], "band_gap_eV": {"HSE06": 8.11, "PBE0": 8.86, "r2SCAN": 7.14}, "binding_energies": {"at_fixed_charge": [{"reaction": "F_O(+1) + Ti_Al(+1) → F_O–Ti_Al(+2)", "binding_eV": {"HSE06": -0.52, "PBE0": -0.52, "r2SCAN": -0.5, "r2SCAN_in_the_large_cell": -0.5}}, {"reaction": "F_O(+1) + Ti_Al(0) → F_O–Ti_Al(+1)", "binding_eV": {"HSE06": 0.08, "PBE0": 0.08, "r2SCAN": 0.1, "r2SCAN_in_the_large_cell": 0.1}}, {"reaction": "F_O(+1) + Ti_Al(-1) → F_O–Ti_Al(0)", "binding_eV": {"HSE06": 0.84, "PBE0": 0.84, "r2SCAN": 0.88, "r2SCAN_in_the_large_cell": 0.87}}, {"reaction": "F_O(-1) + Ti_Al(-1) → F_O–Ti_Al(-2)", "binding_eV": {"HSE06": 0.83, "PBE0": 0.83, "r2SCAN": 1.04, "r2SCAN_in_the_large_cell": 1.05}}], "by_fermi_level_in_HSE06": [{"fermi_level": "the valence band's top", "reaction": "F_O(+1) + Ti_Al(+1) → F_O–Ti_Al(+2)", "binding_eV": {"HSE06": -0.52}}, {"fermi_level": "mid-gap", "reaction": "F_O(+1) + Ti_Al(+1) + e⁻ → F_O–Ti_Al(+1)", "binding_eV": {"HSE06": 0.06}}, {"fermi_level": "the conduction band's bottom", "reaction": "F_O(-1) + Ti_Al(-1) → F_O–Ti_Al(-2)", "binding_eV": {"HSE06": 0.83}}], "between_neutral_defects_in_HSE06": {"binding_eV": {"HSE06": 2.63}, "with_their_carriers_in_the_crystal": []}, "further_apart_in_r2SCAN": {"charge": 2, "about": "Some pairings beyond nearest neighbours, on the nearest pair's kinds of site, each relaxed once at its spin, with no search. A negative energy means that it's bound more strongly.", "pairings": [{"sites_apart_Å": 3.22, "energy_above_the_nearest_pair_eV": {"r2SCAN": -0.11}}, {"sites_apart_Å": 3.43, "energy_above_the_nearest_pair_eV": {"r2SCAN": -0.13}}, {"sites_apart_Å": 3.56, "energy_above_the_nearest_pair_eV": {"r2SCAN": -0.16}}, {"sites_apart_Å": 3.86, "energy_above_the_nearest_pair_eV": {"r2SCAN": -0.16}}, {"sites_apart_Å": 4.16, "energy_above_the_nearest_pair_eV": {"r2SCAN": -0.13}}, {"sites_apart_Å": 4.33, "energy_above_the_nearest_pair_eV": {"r2SCAN": -0.16}}]}}, "stable_charges_in_HSE06": [2, 1, 0, -2], "charge_transition_levels": [{"transition": "(+2/+1)", "above_valence_band_eV": {"HSE06": 3.47, "PBE0": 3.85, "r2SCAN": 3.01, "r2SCAN_in_the_large_cell": 3.01}, "below_conduction_band_in_HSE06_eV": 4.64}, {"transition": "(+1/0)", "above_valence_band_eV": {"HSE06": 5.49, "PBE0": 5.87, "r2SCAN": 4.75, "r2SCAN_in_the_large_cell": 4.75}, "below_conduction_band_in_HSE06_eV": 2.62}, {"transition": "(0/-2)", "above_valence_band_eV": {"HSE06": 7.52, "PBE0": 7.91, "r2SCAN": 6.7, "r2SCAN_in_the_large_cell": 6.7}, "below_conduction_band_in_HSE06_eV": 0.58}], "levels_of_metastable_charges_between": [{"transition": "(0/-1)", "above_valence_band_eV": {"HSE06": 7.75, "r2SCAN": 6.83}, "below_conduction_band_in_HSE06_eV": 0.36}, {"transition": "(-1/-2)", "above_valence_band_eV": {"HSE06": 7.3, "r2SCAN": 6.57}, "below_conduction_band_in_HSE06_eV": 0.81}], "parts_alone": {"F_O": {"stable_charges_in_HSE06": [1, -1], "charge_transition_levels": [{"transition": "(+1/-1)", "above_valence_band_eV": {"HSE06": 7.52, "PBE0": 7.9, "r2SCAN": 6.78, "r2SCAN_in_the_large_cell": 6.79}, "below_conduction_band_in_HSE06_eV": 0.59}], "levels_of_metastable_charges_between": [{"transition": "(+1/0)", "above_valence_band_eV": {"HSE06": 8.04, "PBE0": 8.44, "r2SCAN": 7.26, "r2SCAN_in_the_large_cell": 7.25}, "below_conduction_band_in_HSE06_eV": 0.06}, {"transition": "(0/-1)", "above_valence_band_eV": {"HSE06": 7.0, "PBE0": 7.37, "r2SCAN": 6.31, "r2SCAN_in_the_large_cell": 6.32}, "below_conduction_band_in_HSE06_eV": 1.11}]}, "Ti_Al": {"stable_charges_in_HSE06": [1, 0, -1], "charge_transition_levels": [{"transition": "(+1/0)", "above_valence_band_eV": {"HSE06": 4.07, "PBE0": 4.45, "r2SCAN": 3.61, "r2SCAN_in_the_large_cell": 3.61}, "below_conduction_band_in_HSE06_eV": 4.04}, {"transition": "(0/-1)", "above_valence_band_eV": {"HSE06": 6.25, "PBE0": 6.63, "r2SCAN": 5.53, "r2SCAN_in_the_large_cell": 5.52}, "below_conduction_band_in_HSE06_eV": 1.86}]}}, "states": [{"method": "HSE06", "charge": 3, "stable_for_fermi_levels_eV": null, "net_spin_μB": 1, "structure": "One F lies on a 4-fold site of O, with 3 Al at 1.88 to 2.14 Å. One Ti lies between the sites, with 6 O at 1.81 to 2.14 Å. A 6-fold site of Al is empty, 2.10 Å from the F and 1.36 Å from the Ti. Those two atoms are 3.17 Å apart. Its largest moments, in μB, are 0.78 on O.", "energy_eV": {"HSE06": -2206.94}, "of_which_Kumagai_Oba_correction_eV": 1.615}, {"method": "HSE06", "charge": 2, "stable_for_fermi_levels_eV": [0.0, 3.47], "net_spin_μB": 0, "structure": "One F lies on a 4-fold site of O, with 3 Al at 1.95 to 2.22 Å and 1 Ti at 2.22 Å. One Ti lies on a 6-fold site of Al, with 5 O at 1.78 to 2.01 Å and 1 F at 2.22 Å. Those two atoms are 2.22 Å apart.", "energy_eV": {"HSE06": -2207.862}, "of_which_Kumagai_Oba_correction_eV": 0.832, "nearest_atoms": ["F -0.42 -0.74 0.72", "Ti 0.42 0.74 -0.72", "O 1.28 2.09 -1.49", "O -1.30 0.72 -1.43", "O 1.10 -0.85 -1.43", "Al 0.39 -2.25 -0.20", "Al -2.14 -0.74 1.64", "O 1.78 0.66 0.73", "O -0.38 1.86 0.74", "Al 0.40 0.73 2.17"], "next_state_found": {"method": "HSE06", "higher_by_eV": {"HSE06": 0.16}, "net_spin_μB": 0, "structure": "One F lies on a 4-fold site of O, with 3 Al at 1.92 to 2.19 Å and 1 Ti at 2.05 Å. One Ti lies on a 6-fold site of Al, with 5 O at 1.84 to 2.01 Å and 1 F at 2.05 Å. Those two atoms are 2.05 Å apart."}}, {"method": "HSE06", "charge": 1, "stable_for_fermi_levels_eV": [3.47, 5.49], "net_spin_μB": 1, "structure": "One F lies on a 4-fold site of O, with 3 Al at 1.89 to 2.19 Å and 1 Ti at 2.06 Å. One Ti lies on a 6-fold site of Al, with 5 O at 1.89 to 2.06 Å and 1 F at 2.06 Å. Those two atoms are 2.06 Å apart. Its largest moments, in μB, are 0.88 on Ti.", "energy_eV": {"HSE06": -2204.395}, "of_which_Kumagai_Oba_correction_eV": 0.249, "nearest_atoms": ["F 0.92 0.02 -0.47", "Ti -0.92 -0.02 0.47", "Al 1.63 -1.50 -1.33", "O -1.58 -1.56 -0.42", "O -1.80 1.48 -0.41", "O -2.34 0.04 1.84", "O -0.04 1.27 1.79", "Al 1.62 1.43 -1.79", "O -0.09 -1.32 1.83", "Al 1.63 1.47 1.02", "O 2.99 1.37 -0.39", "O 2.29 -0.12 -2.55", "O 0.85 2.58 -0.38"], "next_state_found": {"method": "HSE06", "higher_by_eV": {"HSE06": 0.05}, "net_spin_μB": 1, "structure": "One F lies on a 4-fold site of O, with 3 Al at 1.93 to 2.24 Å and 1 Ti at 2.18 Å. One Ti lies on a 6-fold site of Al, with 5 O at 1.91 to 2.05 Å and 1 F at 2.18 Å. Those two atoms are 2.18 Å apart. Its largest moments, in μB, are 0.87 on Ti."}}, {"method": "HSE06", "charge": 0, "stable_for_fermi_levels_eV": [5.49, 7.52], "net_spin_μB": 2, "structure": "One F lies on a 4-fold site of O, with 3 Al at 1.83 to 2.21 Å and 1 Ti at 2.09 Å. One Ti lies on a 6-fold site of Al, with 5 O at 2.00 to 2.11 Å and 1 F at 2.09 Å. Those two atoms are 2.09 Å apart. Its largest moments, in μB, are 1.66 on Ti.", "energy_eV": {"HSE06": -2198.909}, "of_which_Kumagai_Oba_correction_eV": 0, "nearest_atoms": ["F -0.46 -0.81 0.48", "Ti 0.46 0.81 -0.48", "Al 0.55 -2.10 1.28", "Al -1.97 -0.64 1.72", "O -0.34 2.43 0.38", "O 2.28 0.63 0.38", "O -1.07 0.74 -1.92", "O 1.25 -0.53 -1.90", "O 1.20 2.13 -1.94", "Al -2.00 -0.59 -1.09", "O -2.64 -1.85 0.34", "O -0.99 -2.00 2.53", "O -2.59 0.62 0.32"], "next_state_found": {"method": "HSE06", "higher_by_eV": {"HSE06": 0.14}, "net_spin_μB": 2, "structure": "One F lies on a 4-fold site of O, with 3 Al at 1.89 to 2.25 Å and 1 Ti at 2.20 Å. One Ti lies on a 6-fold site of Al, with 5 O at 2.02 to 2.14 Å and 1 F at 2.20 Å. Those two atoms are 2.20 Å apart. Its largest moments, in μB, are 1.66 on Ti."}}, {"method": "HSE06", "charge": -1, "stable_for_fermi_levels_eV": null, "net_spin_μB": 3, "structure": "One F lies 0.45 Å from a 4-fold site of O, with 2 Al at 1.74 to 1.87 Å and 1 Ti at 2.08 Å. One Ti lies on a 6-fold site of Al, with 1 F at 2.08 Å, 5 O at 2.10 to 2.16 Å and 2 Al at 2.63 to 2.65 Å. Those two atoms are 2.08 Å apart. Its largest moments, in μB, are 2.07 on Ti, 0.23 on Al, 0.15 on F and 0.10 on O.", "energy_eV": {"HSE06": -2191.16}, "of_which_Kumagai_Oba_correction_eV": 0.104}, {"method": "HSE06", "charge": -2, "stable_for_fermi_levels_eV": [7.52, 8.11], "net_spin_μB": 2, "structure": "One F lies between the sites, with 2 Al at 1.76 to 2.11 Å, 1 Ti at 2.07 Å and 4 O at 2.19 to 2.30 Å. One Ti lies 0.34 Å from a 6-fold site of Al, with 1 F at 2.07 Å, 5 O at 2.09 to 2.38 Å and 1 Al at 2.61 Å. A 4-fold site of O is empty, 1.47 Å from the F and 1.51 Å from the Ti. Those two atoms are 2.07 Å apart. Its largest moments, in μB, are 1.61 on Ti.", "energy_eV": {"HSE06": -2183.863}, "of_which_Kumagai_Oba_correction_eV": 0.488, "nearest_atoms": ["F -0.99 0.29 -0.34", "Ti 0.79 -0.75 -0.17", "Al -1.45 0.35 1.35", "Al 0.89 1.63 1.77", "Al 0.99 1.77 -0.82", "O 2.71 -1.14 0.55", "Al -1.41 0.34 -2.40", "O -0.12 -2.51 0.57", "O 1.68 0.34 -1.77", "O -0.57 -1.21 -1.87", "O -0.67 1.96 -1.75", "O -2.31 -1.25 0.62", "O -2.44 1.82 0.57", "O 1.70 -2.31 -1.72", "O -3.12 0.24 -1.65", "O 0.19 3.03 0.47"], "next_state_found": {"method": "HSE06", "higher_by_eV": {"HSE06": 0.26}, "net_spin_μB": 2, "structure": "One F lies between the sites, with 2 Al at 1.81 to 2.00 Å, 1 Ti at 2.11 Å and 3 O at 2.18 to 2.25 Å. One Ti lies 0.45 Å from a 6-fold site of Al, with 5 O at 2.01 to 2.59 Å and 1 F at 2.11 Å. A 4-fold site of O is empty, 1.51 Å from the F and 1.46 Å from the Ti. Those two atoms are 2.11 Å apart. Its largest moments, in μB, are 1.62 on Ti."}}, {"method": "HSE06", "charge": -3, "stable_for_fermi_levels_eV": null, "net_spin_μB": 1, "structure": "One F lies between the sites, with 2 Al at 1.80 to 1.89 Å, 1 Ti at 2.12 Å and 4 O at 2.17 to 2.26 Å. One Ti lies 0.48 Å from a 6-fold site of Al, with 1 F at 2.12 Å, 5 O at 2.13 to 2.54 Å and 2 Al at 2.50 to 2.69 Å. A 4-fold site of O is empty, 1.68 Å from the F and 1.38 Å from the Ti. Those two atoms are 2.12 Å apart. Its largest moments, in μB, are 0.95 on Ti.", "energy_eV": {"HSE06": -2175.699}, "of_which_Kumagai_Oba_correction_eV": 1.228}, {"method": "HSE06", "charge": -4, "stable_for_fermi_levels_eV": null, "net_spin_μB": 0, "structure": "One Ti lies 0.45 Å from a 6-fold site of Al, with 5 O at 2.06 to 2.35 Å, 1 F at 2.29 Å and 3 Al at 2.44 to 2.47 Å. One F lies between the sites, with 2 Al at 1.79 to 1.85 Å, 5 O at 2.13 to 2.32 Å and 1 Ti at 2.29 Å. A 4-fold site of O is empty, 1.53 Å from the Ti and 2.98 Å from the F. Those two atoms are 2.29 Å apart. Of the host's other atoms, these have drawn together: Al–Al from 3.22 to 2.62 Å. Of the host's other atoms, these have drawn apart: O–Al from 1.97 to 2.86 Å.", "energy_eV": {"HSE06": -2167.54}, "of_which_Kumagai_Oba_correction_eV": 2.25}], "search": {"charges_tried": [-6, -5, -4, -3, -2, -1, 0, 1, 2, 3], "r2SCAN_relaxations_in_the_small_cell": 668, "r2SCAN_relaxations_in_the_main_cell": 71, "HSE06_relaxations": 29}, "host_crystal": {"lattice": "relaxed in r²SCAN", "primitive_cell_Å": ["-4.7587 0.0000 0.0000", "2.3794 -4.1212 0.0000", "-2.3794 1.3737 4.3315"], "atoms_Å": ["Al -4.7587 0.0000 1.9243", "Al 0.0000 -2.7474 2.4072", "Al -2.3794 -1.3737 0.2415", "Al -2.3794 -1.3737 4.0901", "O -3.3008 0.0000 3.2487", "O -1.4579 -2.7474 1.0829", "O -3.1083 -2.8586 3.2487", "O -1.6504 0.1112 1.0829", "O -0.7289 -1.2626 3.2487", "O -4.0298 -1.4849 1.0829"], "static_permittivity_in_r2SCAN_xx_yy_zz": [9.3, 9.3, 11.3], "supercells": {"small": {"atoms": 80, "nearest_image_Å": 9.5}, "main": {"atoms": 190, "nearest_image_Å": 12.7, "matrix": [[-2, -3, -1], [0, 2, -1], [3, 0, -1]], "k_point": [0.23, -0.23, -0.25]}, "large": {"atoms": 380, "nearest_image_Å": 16.1}}}, "run_times": ["search of many r²SCAN relaxations, four at a time, in the small cell, 14 runs (80 atoms): 534 to 2,971 s each on 16 vCPUs (AMD EPYC, Intel Xeon).", "r²SCAN relaxation, in the main cell, 78 runs: 32 to 386 s each on 8 vCPUs (AMD EPYC, Intel Xeon).", "HSE06 band edges, in the primitive cell (10 atoms): 9 s on 32 vCPUs (AMD EPYC).", "r²SCAN band edges, in the primitive cell, 2 runs (10 atoms): 8 to 29 s each on 32 vCPUs (AMD EPYC).", "HSE06 relaxation, in the main cell, 30 runs: 5 to 16 s each on one H100.", "r²SCAN relaxation, in the large cell: 32 s on 32 vCPUs (AMD EPYC).", "r²SCAN relaxation, in the large cell, 6 runs: 6 to 9 s each on one H100.", "PBE0 relaxation, in the main cell, 7 runs: 5 to 10 s each on one H100.", "PBE0 band edges, in the primitive cell (10 atoms): 10 s on 32 vCPUs (AMD EPYC)."]}